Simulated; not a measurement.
{"formula": "CaPdAu2", "space_group": "P4/mmm", "property": "relaxed structure and formation energy", "method": {"name": "r²SCAN", "program": "dft", "known_error": "On alloys and other crystals with few anions or none in our tests, it missed measured formation enthalpies by 0.05 eV per atom and volumes by 1.5% on average. Its competing phases and elements may have used any of our builds. Put on one zero, their energies agreed within 0.13 meV per atom in nine of ten, but about one magnetic run in fifty ended in another state."}, "notes": ["A learned potential took the relaxation's first steps, and DFT finished it. No distortion of lower symmetry was looked for, except any that an order of spins or orbitals brings, so the crystal may be unstable against one.", "The values with spin–orbit coupling rest on a further run, with no atom moved. All the others leave it out.", "The hull is built from a list of measured and predicted phases of these elements, in the same method. Most of those were relaxed by a learned potential and then loosely by DFT, which in a few left the potential's cell as it was.", "In our tests the cohesive energies of 22 transition metals missed by 0.4 eV per atom on average, and a compound carries its elements' errors in proportion.", "The states at the Fermi level are averaged over about 0.1 eV.", "The formation energy is relative to fcc Ca, fcc Pd (ferromagnetic in r²SCAN, unlike the real metal; the moments lower that metal by about 10 meV per Pd atom) and fcc Au."], "caution": "Some of these results are doubtful; see the notes after them.", "values": {"formation_energy_eV_per_atom": -0.616, "energy_above_hull_meV_per_atom": 43, "cohesive_energy_eV_per_atom": 3.87, "band_gap_eV": 0.0, "states_at_fermi_level_per_eV_per_atom": 0.23, "unenhanced_sommerfeld_coefficient_mJ_per_K2_per_mol_of_atoms": 0.54, "density_g_per_cm3": 12.17, "volume_Å3_per_atom": 18.43, "magnetic_order": "none", "formation_energy_with_spin_orbit_eV_per_atom": -0.617, "band_gap_with_spin_orbit_eV": 0.0, "states_at_fermi_level_with_spin_orbit_per_eV_per_atom": 0.21, "dimensions_of_bonding": 3, "is_polar": false, "nearest_neighbours_Å": {"Au–Au": 2.96, "Ca–Pd": 2.96}, "neighbours": {"Ca": "4 Pd at 2.96 Å and 8 Au at 2.97 Å [cuboctahedron]", "Pd": "4 Ca at 2.96 Å and 8 Au at 2.97 Å [cuboctahedron]", "Au": "4 Au at 2.96 Å, 4 Ca at 2.97 Å and 4 Pd at 2.97 Å [cuboctahedron]"}, "lowest_mixture_of_other_formulas": [{"formula": "Ca2Pd3Au4", "space_group": "Fmmm", "share_of_atoms": 0.75, "formation_energy_eV_per_atom": -0.624, "structure_is_from": "Alexandria"}, {"formula": "CaAu2", "space_group": "Imma", "share_of_atoms": 0.25, "formation_energy_eV_per_atom": -0.763, "structure_is_from": "the Materials Project"}], "energy_above_that_mixture_meV_per_atom": 43}, "structure": {"cell": {"a": 4.19, "c": 4.201}, "sites": [["Ca", "1a", 0, 0, 0], ["Pd", "1c", 0.5, 0.5, 0], ["Au", "2e", 0, 0.5, 0.5]], "relaxed_in": "r²SCAN", "before_relaxation": {"source": "a calculated one from the Alexandria database", "space_group": "P4/mmm", "cell": {"a": 4.244, "c": 4.22}, "sites": [["Ca", "1a", 0, 0, 0], ["Pd", "1c", 0.5, 0.5, 0], ["Au", "2e", 0, 0.5, 0.5]]}}, "notes_on_the_results": {"notes": ["Another structure of this formula, one from Alexandria in space group R-3m, lies 16 meV per atom below the crystal. That structure has a formation energy of −0.632 eV per atom and 19.9 Å³ per atom, and is listed with 12 atoms in its primitive cell. On its own mesh of k-points, that structure's gap is zero in r²SCAN.", "No lower state came from starting with parallel spins."]}, "run_times": {"relaxation_and_ground_state": ["The learned potential PET-MAD, first guess at the structure, which DFT may not use (4 atoms): 13 s on 4 vCPUs (AMD EPYC).", "r²SCAN single point, 4 runs (4 atoms): from 5 s (128 k-points, spin-polarised) to 8 s (432 k-points, spin-polarised, light settings) on 4 vCPUs, summing to 26 s.", "r²SCAN relaxation (4 atoms, 490 k-points, 6 steps): 10 s on 4 vCPUs (AMD EPYC).", "r²SCAN relaxation (4 atoms, 2,662 k-points, 5 steps): 10 s on 16 vCPUs (AMD EPYC).", "r²SCAN single point with band energies (4 atoms, 588 k-points, bands at 270 k-points): 12 s on 4 vCPUs (AMD EPYC).", "r²SCAN single point with density of states (4 atoms, 2,000 k-points): 22 s on 4 vCPUs (Intel Xeon).", "r²SCAN+SOC single point with density of states (4 atoms, 2,000 k-points): 17 s on 16 vCPUs (AMD EPYC).", "Together these used 13 vCPU-minutes."]}}